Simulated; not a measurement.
{"formula": "NaGaPH", "space_group": "P3m1", "property": "relaxed structure and formation energy", "method": {"name": "r²SCAN", "program": "dft", "known_error": "On compounds other than oxides and halides in our tests, it missed measured formation enthalpies by 0.06 eV per atom and volumes by 1.6% on average. Its competing phases and elements may have used any of our builds. Put on one zero, their energies agreed within 0.13 meV per atom in nine of ten, but about one magnetic run in fifty ended in another state."}, "notes": ["A learned potential took the relaxation's first steps, and DFT finished it. No distortion of lower symmetry was looked for, except any that an order of spins or orbitals brings, so the crystal may be unstable against one.", "The hull is built from a list of measured and predicted phases of these elements, in the same method. Most of those were relaxed by a learned potential and then loosely by DFT, which in a few left the potential's cell as it was.", "The formation energy leaves out zero-point energy, which matters with so much hydrogen.", "The formation energy is relative to bcc Na, α-Ga, black P (measured enthalpies usually start from red P or else from white P, which lies higher) and H₂ molecules.", "The gap in r²SCAN is typically 20 to 30% too narrow, by our tests."], "values": {"formation_energy_eV_per_atom": -0.454, "energy_above_hull_meV_per_atom": 16, "cohesive_energy_eV_per_atom": 2.86, "band_gap_eV": 2.25, "gap_is_direct": false, "least_direct_gap_eV": 2.73, "density_g_per_cm3": 3.0, "volume_Å3_per_atom": 17.28, "magnetic_order": "none", "dimensions_of_bonding": 3, "is_polar": true, "nearest_neighbours_Å": {"Ga–H": 1.64, "Ga–P": 2.35, "Na–H": 2.41}, "neighbours": {"Na": "3 H at 2.41 Å and 3 P at 2.99 Å [NaH₃P₃ octahedron, angles 79 to 105°]", "Ga": "1 H at 1.64 Å and 3 P at 2.35 Å [GaHP₃ tetrahedron]", "P": "3 Ga at 2.35 Å and 3 Na at 2.99 Å", "H": "1 Ga at 1.64 Å and 3 Na at 2.41 Å"}, "shortest_distances_of_other_pairs_Å": {"Na–Ga": 3.43, "Na–Na": 3.82, "Ga–Ga": 3.82}, "lowest_mixture_of_other_formulas": [{"formula": "GaP", "space_group": "F-43m", "share_of_atoms": 0.5, "formation_energy_eV_per_atom": -0.526, "structure_is_from": "the Materials Project"}, {"formula": "NaH", "space_group": "Fm-3m", "share_of_atoms": 0.5, "formation_energy_eV_per_atom": -0.288, "structure_is_from": "the Materials Project"}], "energy_above_that_mixture_meV_per_atom": -47}, "structure": {"cell": {"a": 3.818, "c": 5.474}, "sites": [["Na", "1a", 0, 0, 0], ["Ga", "1b", "1/3", "2/3", 0.479], ["P", "1c", "2/3", "1/3", 0.6301], ["H", "1b", "1/3", "2/3", 0.1792]], "relaxed_in": "r²SCAN", "before_relaxation": {"source": "a calculated one, made by putting other elements into a structure from the Materials Project or the Crystallography Open Database and relaxing it with the learned potential PET-OMat", "space_group": "P3m1", "cell": {"a": 3.853, "c": 5.629}, "sites": [["Na", "1a", 0, 0, 0], ["Ga", "1b", "1/3", "2/3", 0.4842], ["P", "1c", "2/3", "1/3", 0.6345], ["H", "1b", "1/3", "2/3", 0.1883]]}}, "notes_on_the_results": {"notes": ["Through its 3 P and 3 H, Na shares edges with 6 Na and 3 Ga, and corners with 6 Ga. Through its 3 P and 1 H, Ga shares edges with 3 Na, and corners with 6 Na and 6 Ga (Ga–P–Ga 108°).", "The crystal lies 16 meV per atom above another structure of this formula, one from Alexandria in space group P6_3mc. That structure has a formation energy of −0.469 eV per atom and 17.2 Å³ per atom, and is listed with 8 atoms in its primitive cell. On its own mesh of k-points, that structure's gap is 2.4 eV in r²SCAN.", "No moments survive from a start with parallel spins.", "The band gap is indirect, from A to a point near k = (0.41, 0, 0.14). The least direct gap lies at A. Here k is in the reciprocal axes of the conventional cell."]}, "run_times": {"relaxation_and_ground_state": ["The learned potential PET-MAD, first guess at the structure, which DFT may not use (4 atoms): 11 s on 4 vCPUs (Intel Xeon).", "r²SCAN single point, 2 runs (4 atoms): 5 s (700 k-points) and 6 s (144 k-points, spin-polarised) on 4 vCPUs (AMD EPYC).", "r²SCAN relaxation (4 atoms, 144 k-points, 6 steps): 5 s on 4 vCPUs (AMD EPYC).", "r²SCAN single point with band energies, 2 runs (4 atoms, 144 k-points): 4 s (bands at 36 k-points) and 6 s (bands at 119 k-points) on 4 vCPUs (AMD EPYC).", "Together these used 2.5 vCPU-minutes."]}}